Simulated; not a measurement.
{"formula": "CuCd2(AsO4)2", "space_group": "P-1", "property": "magnetic ground state among collinear orders", "method": {"name": "r²SCAN", "program": "dft", "known_error": "On insulators without a U in our tests, it told rightly whether a magnet has a net moment or is an antiferromagnet in 124 of 135, missed measured ordered moments by 0.4 μB on average, and gave an order to 9 of 22 that really have none. Its competing phases and elements may have used any of our builds. Put on one zero, their energies agreed within 0.13 meV per atom in nine of ten, but about one magnetic run in fifty ended in another state."}, "notes": ["The moments are spins alone, and a site's is that within a sphere whose radius is about 0.4 of its atom's shortest bond.", "A label such as O2 counts that element's sites, in the structure's order."], "caution": "Some of these results are doubtful; see the notes after them.", "structure": {"cell": {"a": 4.937, "b": 5.744, "c": 6.994, "alpha": 72.07, "beta": 85.63, "gamma": 70.07}, "sites": [["Cu", "1a", 0, 0, 0], ["Cd", "2i", 0.2832, 0.2694, 0.3125], ["As", "2i", 0.3779, 0.3197, 0.7856], ["O", "2i", 0.197, 0.6309, 0.6659], ["O", "2i", 0.2293, 0.2079, 0.0087], ["O", "2i", 0.2876, 0.6841, 0.1625], ["O", "2i", 0.3816, 0.1262, 0.6454]], "relaxed_in": "r²SCAN", "starting_structure": "a calculated one from the Open Quantum Materials Database"}, "values": {"magnetic_order": "antiferromagnetic", "kind_of_order_is_decided_in_this_method": true, "net_moment_μB_per_formula_unit": 0.0, "site_moments_μB": {"Cu": [0.69, -0.69], "O2": [0.06, -0.06], "O3": [0.07, -0.07]}, "list_of_orders": [{"order": "the ground state's order (spins opposed in none of the Cu–Cu pairs at 4.94 Å, all at 5.74 Å and all at 6.99 Å)", "energy_meV_per_magnetic_atom": -1.4}, {"order": "spins opposed in none of the Cu–Cu pairs at 4.94 Å, all at 5.74 Å and none at 6.99 Å", "energy_meV_per_magnetic_atom": -1.4}, {"order": "spins opposed in all of the Cu–Cu pairs at 4.94 Å, all at 5.74 Å and all at 6.99 Å", "energy_meV_per_magnetic_atom": -0.1}, {"order": "spins opposed in all of the Cu–Cu pairs at 4.94 Å, all at 5.74 Å and none at 6.99 Å", "energy_meV_per_magnetic_atom": -0.1}, {"order": "parallel spins", "energy_meV_per_magnetic_atom": 0}]}, "ground_state": {"method": "r²SCAN", "program": "dft", "energy_above_hull_meV_per_atom": 0}, "notes_on_the_results": {"notes": ["By their coarse meshes of k-points, the list's energies can be several meV off.", "Spins are parallel out to 4.94 Å, and opposed in all of the Cu–Cu pairs at 5.74 Å and in all at 6.17 Å. The spins form alternating (011) layers, 4.8 Å apart.", "This is the lowest state found from nine collinear starts. The list's distances and energies, per Cu, are from rougher runs with fewer k-points, on the structure relaxed from parallel spins. With the full k-points, and relaxed only where that promised a gain, this state lies 1.4 meV per Cu below parallel spins. Relaxing this order promised next to no gain, so its structure is the one to which the parallel start relaxed. The list leaves out further states, from 0.0 up.", "Without a U, the gap in r²SCAN of a compound with moments on an open d shell can be several times too narrow."]}}